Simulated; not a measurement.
{"formula": "KLa2NbO6", "space_group": "C2/m", "property": "band gap under pressure", "method": {"name": "r²SCAN, from cells of slightly less and more volume with the shape and atoms relaxed, at 0 K", "program": "dft", "known_error": "In our tests of r²SCAN on nine mostly stiff crystals without moments, the gap's dE/d ln V was on average 1.0 eV from the measured one and its dE/dP 7 meV per GPa, though a soft crystal's error per GPa can be many times that."}, "notes": ["The remaining notes are on the crystal's structure and ground state.", "In a wide-gap oxide of Ti, V, Nb, Ta, Mo or W, the gap in r²SCAN is typically 0 to 15% below the measured edge of absorption, by our tests."], "caution": "Some of these results are doubtful; see the notes after them.", "structure": {"cell": {"a": 12.763, "b": 5.788, "c": 8.9, "beta": 106.1}, "sites": [["K", "4i", 0.1149, 0, 0.4818], ["La", "4i", 0.1299, 0, 0.9279], ["La", "4i", 0.4105, 0, 0.7931], ["Nb", "4i", 0.3411, 0, 0.2973], ["O", "4g", 0, 0.2524, 0], ["O", "4i", 0.3224, 0, 0.4942], ["O", "8j", 0.0489, 0.2702, 0.7058], ["O", "8j", 0.2375, 0.2307, 0.1691]], "relaxed_in": "r²SCAN", "starting_structure": "a calculated one from the Materials Project"}, "values": {"gap_slope_with_pressure_meV_per_GPa": 2.6, "gap_slope_with_log_volume_eV": -0.26, "least_direct_gap_slope_with_log_volume_eV": -0.25, "hydrostatic_bulk_modulus_GPa": 98.4}, "ground_state": {"method": "r²SCAN", "program": "dft", "energy_above_hull_meV_per_atom": 0, "band_gap_eV": 4.22, "magnetic_order": "none"}, "notes_on_the_results": {"notes": ["With 2% less and more volume (steps of 0.02 in ln V), and the shape and atoms relaxed, the pressure changes by +2.09 and −1.84 GPa, which is a bulk modulus of 98.4 GPa. Each 1% of volume changes a by 0.30%, b by 0.28% and c by 0.42%, and the angles too.", "The r²SCAN gap changes by +5 meV when squeezed and by −5 meV when stretched, so dE/d ln V is −0.26 eV and dE/dP is 2.6 meV per GPa.", "The gap stays direct, so the least direct gap has nearly the same slope.", "A slope of under 1 eV in the volume is within the method's error, so even its sign is unsure."]}, "run_times": {"this_property": ["r²SCAN relaxation in a fixed cell, 7 runs (20 atoms, 162 k-points): from 21 s (3 steps) to 49 s (6 steps) on 16 vCPUs (AMD EPYC), summing to 4.3 min.", "r²SCAN single point with band energies, 3 runs (20 atoms, 30 k-points, bands at 54 k-points): 10 to 13 s each on 16 vCPUs (AMD EPYC), summing to 33 s.", "Together these used 78 vCPU-minutes."]}}